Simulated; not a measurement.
{"formula": "BaLaAuTeSe2", "space_group": "Cmcm", "property": "point defect", "of": {"defect": "K on Ba's site"}, "method": {"name": "HSE06 supercell at one k-point, with the atoms held where r²SCAN+rVV10 left them after a search in PBEsol, and corrected for its size", "program": "VASP 6.6.1, with our DFT code for the band gap and the permittivities, and pydefect 0.10.1 for the correction"}, "notes": ["Charges from +1 to −1 were calculated, in a supercell of 48 atoms whose images lie 9.8 Å apart. There, at one mean-value k-point, away from Γ, VASP relaxed eight defect structures with PBEsol, and then, with r²SCAN+rVV10, the best at each charge that the defect held. A relaxation stops, often at its first step in the second functional, once it is predicted to gain under 4 meV more in the first or 8 meV in the second, and that gain is counted. One that runs out of steps may have up to 50 meV left. The size correction (after Kumagai and Oba) uses a static permittivity of 12.3 to 19.6 by axis.", "Only the nearest neighbours are listed, so longer bonds may be left out.", "A shallow level's depth isn't the hybrid's own, since the model takes its mass and permittivity from the study in r²SCAN.", "The remaining notes are on the crystal's structure and ground state.", "The gap in r²SCAN+rVV10 is typically 20 to 30% too narrow, by our tests."], "caution": "Some of these results are doubtful; see the notes after them.", "values": {"host_band_gap_eV": 1.76, "stable_charges": [0, -1], "transition_levels": [{"charges": "0/-1", "above_valence_band_eV": 0.03, "below_conduction_band_eV": 1.74, "kind": "shallow acceptor"}]}, "structure": {"cell": {"a": 4.371, "b": 14.642, "c": 11.563}, "sites": [["Ba", "4c", 0, 0.2272, 0.25], ["La", "4a", 0, 0, 0], ["Au", "4c", 0, 0.5272, 0.25], ["Te", "4c", 0, 0.9084, 0.25], ["Se", "8f", 0, 0.3656, 0.5664]], "relaxed_in": "r²SCAN+rVV10", "starting_structure": "a calculated one from the Open Quantum Materials Database"}, "ground_state": {"method": "r²SCAN+rVV10", "program": "our DFT code", "energy_above_hull_meV_per_atom": 62, "magnetic_order": "none"}, "notes_on_the_results": {"notes": ["VASP then ran HSE06 on two of the defect's structures and on the perfect cell, with the atoms held. Those are the states that were stable in r²SCAN or might become so, and the hybrid hasn't tested any other charge. The valence-band top is the perfect cell's highest level, moved by r²SCAN's step from its k-point to the true top, and the gap of 1.8 eV is HSE06's by our DFT code. These values leave out spin–orbit coupling, which narrows the ground state's gap by 0.08 eV.", "As the Fermi level rises through the gap, the defect's charge goes from 0 to −1. (0/−1) is shallow: no deeper state of its hole was found, and a hydrogen-like model with a calculated band mass of 0.5 free-electron masses binds it by roughly 0.027 eV. No positive state was found to be stable in the gap.", "Counting from the valence-band top, the study from r²SCAN+rVV10's energies, in the same gap, has (0/−1) shallow, about 0.027 eV from the valence-band top by a hydrogen-like model.", "At a charge of −1, it has 4 Se at 3.35 to 3.37 Å, 2 Te at 3.43 Å and 2 Au at 3.62 to 3.67 Å, where Ba had 4 Se at 3.34 Å, 2 Te at 3.44 Å and 2 Au at 3.65 Å.", "In HSE06 some of the charge is in a band at a charge of 0, so that state is left out.", "Much of the conduction-band bottom lies on La, whose 4f levels r²SCAN+rVV10 misplaces, so the defect's levels are less sure than usual.", "These further numbers aren't settled. A state at a charge of 0 isn't counted, since some of the charge is in a band. If it is counted, then by HSE06's own states, at 0 and −1, (0/−1) lies 0.15 eV above the valence-band top. The energy of so spread a hole depends on the cell. At its one k-point, the perfect crystal's highest filled level lies 0.10 eV below the valence-band top, and the hole gains up to 0.09 eV by exchange with itself."], "on_the_method": {"known_error": "Only two deep acceptors' levels were checked, which were 0.06 and 0.13 eV deeper than measured."}}, "run_times": {"this_property": ["Our DFT code, r²SCAN single point, 2 runs (12 atoms): 12 s (24 k-points) and 22 s (120 k-points) on 4 vCPUs (AMD EPYC).", "Our DFT code, r²SCAN single point with band energies (12 atoms, 24 k-points, bands at 57 k-points): 11 s on 16 vCPUs (AMD EPYC).", "Our DFT code, r²SCAN single point with band energies (12 atoms, 24 k-points, bands at 12 k-points): 21 s on 4 vCPUs (AMD EPYC).", "Our DFT code, HSE06 single point with band energies (12 atoms, 48 k-points, bands at 1 k-point): 3.9 min on 16 vCPUs (AMD EPYC).", "Our DFT code, r²SCAN single point with band energies (12 atoms, 81 k-points, bands at 4 k-points): 19 s on 4 vCPUs (AMD EPYC).", "Our DFT code, r²SCAN DFPT Γ-point phonons, permittivity and Born charges with their ground state (12 atoms, 80 k-points, further k-points of its own for the field's response): 1.8 min on 16 vCPUs (AMD EPYC).", "pydefect, finite-size charge corrections, 8 runs: 2 s each on 4 vCPUs, summing to 16 s.", "Its runs, timed or not, include those on the perfect crystal, and the semilocal search for the defect's structures."]}}